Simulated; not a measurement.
{"formula": "GdBi2O4Br", "space_group": "P4/mmm", "property": "altermagnetism and spin splitting", "method": {"name": "r²SCAN", "program": "dft", "known_error": "Its classing of a given order agreed with a second analysis for all 137 antiferromagnets in our tests, so it is as sure as the calculated order and structure."}, "notes": ["In the calculated order, spins are opposed in all of the Gd–Gd pairs at 3.90 Å and in none at 5.52 Å. The real crystal's pattern can be another.", "The values leave out spin–orbit coupling.", "The remaining notes are on the crystal's structure and ground state.", "The gap in r²SCAN is typically 20 to 30% too narrow, by our tests.", "With spin–orbit coupling a gap in r²SCAN is usually too narrow, so it needn't be nearer the real one than the gap without.", "r²SCAN can choose the wrong magnetic order, or give one to a crystal that really has none."], "structure": {"cell": {"a": 3.904, "c": 9.291}, "sites": [["Gd", "1a", 0, 0, 0], ["Bi", "2h", 0.5, 0.5, 0.2694], ["O", "4i", 0, 0.5, 0.152], ["Br", "1b", 0, 0, 0.5]], "relaxed_in": "r²SCAN", "starting_structure": "a measured one from the Crystallography Open Database"}, "values": {"is_altermagnet": false, "largest_spin_moment_within_a_sphere_μB": 6.89}, "ground_state": {"method": "r²SCAN", "program": "dft", "energy_above_hull_meV_per_atom": 0, "magnetic_order": "antiferromagnetic"}, "notes_on_the_results": {"notes": ["It isn't an altermagnet, since a translation takes one spin's atoms to the other's, which makes the two spins' bands the same at every k-point. None of the orders that were searched is one."]}}